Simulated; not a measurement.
{"formula": "Na3MnCr3O8", "space_group": "R-3m", "property": "a calculation that gave no result", "of": {"calculation": "magnetocrystalline anisotropy", "settings": {"functional": "r2SCAN", "self-consistent": false}}, "method": {"name": "magnetocrystalline anisotropy, for the crystal as relaxed in r²SCAN+U (U = 1.7 eV on Mn and 1 eV on Cr)", "program": "dft"}, "notes": ["The remaining notes are on the crystal's structure and ground state.", "A non-collinear magnetic order, of which none was calculated, may be lower.", "In our tests on oxides, the gap in r²SCAN with a U missed measured ones by 0.5 eV on average, and was about as often too wide as too narrow.", "r²SCAN+U can choose the wrong magnetic order, or give one to a crystal that really has none."], "caution": "The crystal's structure or ground state is in some doubt; see the notes after the results.", "structure": {"cell": {"a": 5.874, "c": 16.153}, "sites": [["Na", "9d", 0.5, 0, 0.5], ["Mn", "3a", 0, 0, 0], ["Cr", "9e", 0.5, 0, 0], ["O", "6c", 0, 0, 0.2677], ["O", "18h", 0.1601, 0.8399, 0.063]], "relaxed_in": "r²SCAN+U (U = 1.7 eV on Mn and 1 eV on Cr)", "starting_structure": "a calculated one, made by putting other elements into a structure from the Materials Project or the Crystallography Open Database and relaxing it with the learned potential PET-OMat"}, "ground_state": {"method": "r²SCAN+U", "program": "dft", "energy_above_hull_meV_per_atom": 0, "magnetic_order": "antiferromagnetic"}, "notes_on_the_results": {"notes": ["The anisotropy is not settled, since the spins' response to spin–orbit coupling comes out unstable. An unstable response may be the method's fault, or the calculated collinear order may be no minimum.", "The remaining notes are on the crystal's structure and ground state.", "In its magnetic order, a distortion shifts atoms by up to 0.02 Å, which is averaged out in the structure that is given."]}, "run_times": {"this_calculation": ["r²SCAN single point with force-theorem magnetic anisotropy, stopped by an error, 3 runs (30 atoms, 36 k-points, spin-polarised): 86 s to 2.6 min each on 16 vCPUs, summing to 6.1 min."]}}